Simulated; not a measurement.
{"formula": "C12H12CdN10O2", "space_group": "P2_1/c", "property": "band gap under pressure", "method": {"name": "r²SCAN+rVV10, from cells of slightly less and more volume with the shape and atoms relaxed, at 0 K", "program": "dft", "known_error": "In our tests of r²SCAN on nine mostly stiff crystals without moments, the gap's dE/d ln V was on average 1.0 eV from the measured one and its dE/dP 7 meV per GPa, though a soft crystal's error per GPa can be many times that."}, "notes": ["Its molecules, chains or layers are only weakly bound to one another, so the modulus, and any slope per GPa, is rough.", "The remaining notes are on the crystal's structure and ground state.", "The gap in r²SCAN+rVV10 is typically 20 to 30% too narrow, by our tests."], "caution": "Some of these results are doubtful; see the notes after them.", "structure": {"cell": {"a": 8.378, "b": 7.865, "c": 12.988, "beta": 124.41}, "sites": [["Cd", "2a", 0, 0, 0], ["C", "4e", 0.2191, 0.0469, 0.3236], ["C", "4e", 0.3367, 0.7173, 0.1434], ["C", "4e", 0.3608, 0.6593, 0.4927], ["C", "4e", 0.3977, 0.1388, 0.3685], ["C", "4e", 0.4745, 0.2514, 0.9704], ["C", "4e", 0.4986, 0.1211, 0.3128], ["O", "4e", 0.1625, 0.2413, 0.5619], ["N", "4e", 0.0161, 0.0658, 0.6819], ["N", "4e", 0.0396, 0.099, 0.7884], ["N", "4e", 0.1063, 0.5294, 0.7119], ["N", "4e", 0.144, 0.0255, 0.3901], ["N", "4e", 0.2689, 0.6709, 0.5497], ["H", "4e", 0.1544, 0.1599, 0.5007], ["H", "4e", 0.1225, 0.177, 0.6089], ["H", "4e", 0.2563, 0.7071, 0.1856], ["H", "4e", 0.3003, 0.5701, 0.4158], ["H", "4e", 0.4044, 0.2346, 0.0187], ["H", "4e", 0.4488, 0.035, 0.2355]], "relaxed_in": "r²SCAN+rVV10", "starting_structure": "a measured one from the Crystallography Open Database"}, "values": {"gap_slope_with_pressure_meV_per_GPa": -31.9, "gap_slope_with_log_volume_eV": 0.85, "least_direct_gap_slope_with_log_volume_eV": 0.85, "hydrostatic_bulk_modulus_GPa": 26.8}, "ground_state": {"method": "r²SCAN+rVV10", "program": "dft", "energy_above_hull_meV_per_atom": 224, "band_gap_eV": 3.57, "magnetic_order": "none"}, "notes_on_the_results": {"notes": ["With 2% less and more volume (steps of 0.02 in ln V), and the shape and atoms relaxed, the pressure changes by +0.57 and −0.50 GPa, which is a bulk modulus of 26.8 GPa. Each 1% of volume changes a by 0.18%, b by 0.51% and c by 0.25%, and the angles too.", "The r²SCAN+rVV10 gap changes by −17 meV when squeezed and by +17 meV when stretched, so dE/d ln V is 0.85 eV and dE/dP is −31.9 meV per GPa.", "The gap stays direct, so the least direct gap has nearly the same slope.", "A slope of under 1 eV in the volume is within the method's error, so even its sign is unsure."]}, "run_times": {"this_property": ["r²SCAN+rVV10 relaxation in a fixed cell, 9 runs (74 atoms, 60 k-points): from 43 s (1 step) to 3.1 min (9 steps) on 16 vCPUs, summing to 14 min.", "r²SCAN+rVV10 single point with band energies, 3 runs (74 atoms, 18 k-points, bands at 48 k-points): 29 to 66 s each on 16 vCPUs, summing to 2.5 min.", "Together these used 4.4 vCPU-hours."]}}